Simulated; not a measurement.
{"material": "amorphous Hf₆₁Ta₁₇Zr₁₇Pb₅ oxide", "nominal_atomic_percent": {"Hf": 20.1, "O": 67.05, "Pb": 1.65, "Ta": 5.6, "Zr": 5.6}, "how_its_cells_were_made": "The learned potential PET-MAD-S 1.6 cooled 6 melts of about 100 atoms (starting temperature 4300 to 4500 K) at 95 to 98 K/ps, with its pressure corrected to DFT's, to 45% of their starting temperature, and then to 300 K in a few ps. VASP, in r²SCAN+rVV10 without spin, then relaxed each glass's atoms and volume at 0 K. Springs kept the hot anions from pairing. So fast a quench leaves more disorder than a real glass has, and the composition may really crystallise or unmix.", "cells": 6, "density": {"method": "The volume that VASP's r²SCAN+rVV10 gave after the learned potential's quench.", "known_error": "It was 4% from the measured density (root mean square) in 45 oxide glasses and dense films.", "g_per_cm3": 8.45}, "thermal_conductivity": {"method": "Calculated by the harmonic theory of Allen and Feldman, in r²SCAN+rVV10 without spin, by our plane-wave PAW DFT code. That relaxed each cell's atoms again at its volume, to 0.003 eV/Å, and found its force constants by perturbation theory, at 500 eV and Γ. They were interpolated to 4×4×4 wavevectors, with the long-ranged forces of the Born charges. A mode's diffusivity sums its couplings to the others by the heat flux, and we gave that sum's delta function a Gaussian's standard deviation of 1.1 meV, which is four spacings of the lower half of the modes. The modes have Bose–Einstein statistics, and the structure is frozen at every temperature. Anharmonicity, the long free paths of sound waves, any electrons' heat and a film's interfaces are left out.", "known_error": "It usually reads low, and it failed its check on films. For about 55 bulk oxide glasses at room temperature, it gave a median 0.8 of the measured value, and 0.65 to 1.1 for eight in ten. About a quarter of those were measured as diffusivities, which we multiplied by our own heat capacities. For 19 oxide and nitride films the median was 0.8 too, but that range was 0.5 to 1.6, and it predicted the changes between one laboratory's films no better than assuming none. In–Zn and In–Ga–Zn oxides read 0.45 to 0.75, and no oxide of Hf or Zr could be checked. Other temperatures are nearly unchecked, and the cold values can be much lower still, as Si₃N₄'s was at 100 K.", "numerical_tests": "In tests on three to fourteen oxide cells each, other k-points, a higher cutoff or HSE06 moved the value at 300 K by under 2%. Twice the atoms moved Al₂O₃'s by 2%, and SiO₂'s by −1 ± 8%. VASP's force constants, with our own sum, agreed within 3% in two cells.", "cautions": ["Some of these results are doubtful; see the notes after them."], "at_300_k_w_per_m_k": 0.774, "its_standard_error_over_the_cells": 0.01, "by_cell_at_300_k_w_per_m_k": {"1": 0.719, "2": 0.79, "3": 0.782, "4": 0.778, "5": 0.762, "6": 0.813}, "thermal_diffusivity_at_300_k_mm2_per_s": 0.317, "by_temperature_w_per_m_k": {"100 K": 0.379, "150 K": 0.522, "200 K": 0.633, "250 K": 0.715, "300 K": 0.774, "400 K": 0.849, "500 K": 0.891, "600 K": 0.916}, "notes_on_the_results": {"cautions": ["In cells 2 and 4, some interpolated modes away from Γ are imaginary, and are left out.", "In cell 2, halving or doubling the Gaussian changes the value at 100 K by 15%."]}}, "minimum_thermal_conductivity": {"method": "Cahill and Pohl's formula, for comparison, with the speeds of sound from Voigt's averages of VASP's r²SCAN+rVV10 elastic constants. For those a learned potential proposed how the ions follow a strain.", "known_error": "For about 75 oxides and nitrides, the value at 300 K was a median 1.0 times the measured one, and 0.7 to 1.6 for eight in ten. Such cells' Young's moduli average about a fifth under the measured ones, so the speeds are probably a tenth low.", "longitudinal_and_transverse_speeds_km_per_s": [4.51, 2.38], "at_300_k_w_per_m_k": 0.86, "at_high_temperature_w_per_m_k": 0.94}, "thermodynamics": {"method": "Our harmonic sums over the same r²SCAN+rVV10 modes of our DFT code, at constant volume.", "known_error": "They weren't checked against measurements. They leave out anharmonicity, expansion, the glass transition and the configurational entropy.", "heat_capacity_j_per_g_k": {"100 K": 0.124, "150 K": 0.183, "200 K": 0.229, "250 K": 0.264, "300 K": 0.289, "400 K": 0.322, "500 K": 0.341, "600 K": 0.352}, "vibrational_entropy_at_300_k_j_per_k_and_mole_of_atoms": 20.6, "zero_point_energy_mev_per_atom": 67.5}, "vibrations": {"method": "Our sums over the same harmonic r²SCAN+rVV10 modes and Allen–Feldman diffusivities of our DFT code, with the cells pooled. A participation ratio is 1 where all atoms share a mode's energy equally.", "known_error": "They weren't checked against measurements. In four cells of various glasses, VASP's wavenumbers agreed within about 5 cm⁻¹ (root mean square). So small a cell describes the lowest band poorly, and overstates a localised mode's participation ratio.", "columns": ["per cent of the modes", "their mean diffusivity in mm²/s", "per cent of the conductivity at 300 K", "their mean participation ratio at Γ", "per cent of the infrared intensity at Γ, by the Born charges of every cell"], "by_wavenumber_per_cm": {"0 to 50": [2.4, 0.719, 7.2, 0.12, 0.2], "50 to 100": [8.6, 0.415, 14.6, 0.22, 0.8], "100 to 150": [9.7, 0.353, 13.8, 0.27, 1.6], "150 to 200": [8.8, 0.31, 10.7, 0.33, 3.0], "200 to 250": [8.1, 0.252, 7.7, 0.34, 5.6], "250 to 300": [7.5, 0.252, 6.9, 0.35, 10.3], "300 to 350": [6.8, 0.285, 6.6, 0.35, 14.7], "350 to 400": [6.7, 0.293, 6.2, 0.33, 13.4], "400 to 450": [6.8, 0.296, 6.0, 0.32, 10.7], "450 to 500": [6.5, 0.289, 5.2, 0.32, 11.7], "500 to 550": [6.4, 0.277, 4.5, 0.29, 7.4], "550 to 600": [5.4, 0.28, 3.5, 0.27, 7.1], "600 to 650": [4.1, 0.293, 2.5, 0.26, 5.0], "650 to 700": [3.4, 0.273, 1.7, 0.25, 2.4], "700 to 750": [3.0, 0.303, 1.5, 0.23, 1.9], "750 to 800": [2.7, 0.231, 0.9, 0.19, 1.9], "800 to 850": [1.8, 0.141, 0.3, 0.14, 1.0], "850 to 900": [1.0, 0.062, 0.1, 0.06, 0.9], "900 to 950": [0.3, 0.036, 0.0, 0.04, 0.4]}}, "dielectric_response": {"method": "Perturbation theory in r²SCAN+rVV10 by our DFT code, on a shifted 2×2×2 mesh, with the ions' part from the harmonic modes at Γ. One soft mode can dominate that part in a cell, so these are medians over every cell.", "known_error": "These weren't themselves checked against measurements. In 356 oxide cells both constants were a median 2% above those of a method in VASP, whose static constant erred by about 25% against measured oxides. That one was 1.6 to 1.8 times too high for five of nine films with much La or Zr, and only 0.4 to 0.6 of the four highest measured constants, those of Nb₂O₅, SrTa₂O₆, LaLuO₃ and a bismuth borate.", "electronic_dielectric_constant": 4.46, "static_dielectric_constant": 21.9, "mean_born_charges_e": {"Hf": 5.04, "O": -2.52, "Pb": 3.17, "Ta": 5.95, "Zr": 5.19}}, "run_times": ["r²SCAN+rVV10 relaxation, perturbation theory with a field and Allen–Feldman sums in our DFT code, 6 runs (99 to 101 atoms): 739 to 1,375 s each on 16 vCPUs (AMD EPYC, Intel Xeon)."]}